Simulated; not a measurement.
{"formula": "Ba5WN5", "space_group": "C2/m", "property": "band gap under pressure", "method": {"name": "r²SCAN+rVV10, from cells of slightly less and more volume with the shape and atoms relaxed, at 0 K", "program": "dft", "known_error": "In our tests of r²SCAN on nine mostly stiff crystals without moments, the gap's dE/d ln V was on average 1.0 eV from the measured one and its dE/dP 7 meV per GPa, though a soft crystal's error per GPa can be many times that."}, "notes": ["The slopes leave out spin–orbit coupling, which can change them."], "caution": "Some of these results are doubtful; see the notes after them.", "structure": {"cell": {"a": 10.713, "b": 12.099, "c": 9.423, "beta": 111.06}, "sites": [["Ba", "4i", 0.0804, 0, 0.2054], ["Ba", "4i", 0.3322, 0, 0.0063], ["Ba", "4i", 0.3906, 0, 0.6176], ["Ba", "8j", 0.1689, 0.2685, 0.7493], ["W", "4g", 0, 0.2427, 0], ["N", "4i", 0.3458, 0, 0.3092], ["N", "8j", 0.0636, 0.3312, 0.174], ["N", "8j", 0.1361, 0.15, 0.99]], "relaxed_in": "r²SCAN+rVV10", "starting_structure": "a guess, made by putting other elements into another crystal's structure, and relaxing or resizing it with learned potentials"}, "values": {"gap_slope_with_pressure_meV_per_GPa": 13.6, "gap_slope_with_log_volume_eV": -0.44, "least_direct_gap_slope_with_log_volume_eV": -0.62, "hydrostatic_bulk_modulus_GPa": 32.5}, "ground_state": {"method": "r²SCAN+rVV10", "program": "dft", "energy_above_hull_meV_per_atom": 3, "band_gap_eV": 0.32, "band_gap_with_spin_orbit_eV": 0.33, "magnetic_order": "none"}, "notes_on_the_results": {"notes": ["With 1% less and more volume (steps of 0.01 in ln V), and the shape and atoms relaxed, the pressure changes by +0.33 and −0.32 GPa, which is a bulk modulus of 32.5 GPa. Each 1% of volume changes a by 0.32%, b by 0.11% and c by 0.60%, and the angles too.", "The r²SCAN+rVV10 gap changes by +5 meV when squeezed and by −4 meV when stretched, so dE/d ln V is −0.44 eV and dE/dP is 13.6 meV per GPa.", "The least direct gap changes by +6 meV when squeezed and by −6 meV when stretched, so its dE/d ln V is −0.62 eV and its dE/dP is 19.2 meV per GPa.", "A slope of under 1 eV in the volume is within the method's error, so even its sign is unsure.", "The remaining notes are on the crystal's structure and ground state.", "In r²SCAN+rVV10, a gap as narrow as this crystal's is often half the real one, or less."]}, "run_times": {"this_property": ["r²SCAN+rVV10 relaxation in a fixed cell, 7 runs (22 atoms, 84 k-points): from 19 s (1 step) to 46 s (5 steps) on 16 vCPUs (AMD EPYC), summing to 4.2 min.", "r²SCAN+rVV10 single point with band energies, 3 runs (22 atoms, 45 k-points): from 16 s to 20 s (both of those: bands at 37 k-points) on 16 vCPUs (AMD EPYC), summing to 56 s.", "Together these used 82 vCPU-minutes."]}}